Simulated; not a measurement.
{"formula": "SrIn2Se4", "space_group": "Cccm", "property": "effective masses", "method": {"name": "r²SCAN+rVV10 without spin–orbit coupling or phonons, as the bare bands' conductivity masses, averaged over each edge's carriers at 300 K", "program": "The DFT code and BoltzTraP2 26.3.1", "known_error": "In our tests against HSE06 with spin–orbit coupling, r²SCAN's mean masses were 8% off for the electrons of 12 semiconductors and 13% off for the holes of nine, which were mostly too light."}, "notes": ["A carrier's mass is the harmonic mean over directions.", "The distance to the next band is the least at one k-point, among the states within 0.1 eV of the edge.", "Spin–orbit coupling on its heavy atoms can change the masses markedly.", "Coordinates of k are in the reciprocal axes of the conventional cell.", "The remaining notes are on the crystal's structure and ground state.", "The gap in r²SCAN+rVV10 is typically 20 to 30% too narrow, by our tests."], "caution": "The crystal's structure or ground state is in some doubt; see the notes after the results.", "structure": {"cell": {"a": 6.765, "b": 10.898, "c": 11.023}, "sites": [["Sr", "4a", 0, 0, 0.25], ["In", "8l", 0.003, 0.2725, 0], ["Se", "8k", 0.25, 0.25, 0.1805], ["Se", "8l", 0.2209, 0.9293, 0]], "relaxed_in": "r²SCAN+rVV10", "starting_structure": "a calculated one from the Alexandria database"}, "values": {"electron_mass_mₑ": 0.38, "electron_masses_by_direction_mₑ": {"along a": 0.19, "along c": 0.56, "along b": 0.97}, "electron_density_of_states_mass_mₑ": 0.57, "effective_density_of_conduction_states_at_300_K_per_cm3": 1.1e+19, "conduction_bottom_at": "Γ", "distance_to_the_next_conduction_band_eV": 0.66, "hole_mass_mₑ": 0.81, "hole_masses_by_direction_mₑ": {"along b": 0.51, "along c": 1.0, "along a": 1.3}, "hole_density_of_states_mass_mₑ": 1.6, "effective_density_of_valence_states_at_300_K_per_cm3": 4.9e+19, "valence_top_at": "near k = (0, 0, 0.39)", "distance_to_the_next_valence_band_eV": 0.0}, "ground_state": {"method": "r²SCAN+rVV10", "program": "dft", "energy_above_hull_meV_per_atom": 9, "magnetic_order": "none"}, "notes_on_the_results": {"notes": ["The remaining notes are on the crystal's structure and ground state.", "The crystal lies 9 meV per atom above another structure of this formula, one from the Materials Project in space group Fddd."]}, "run_times": {"this_property": ["r²SCAN+rVV10 single point with band energies, 6 runs (14 atoms, 24 k-points): from 9 s (bands at 32 k-points) to 42 s (bands at 203 k-points) on 16 vCPUs (AMD EPYC), summing to 3.0 min.", "BoltzTraP2, band interpolation and Boltzmann transport (14 atoms, 7 bands, 709 irreducible k-points): 15 s on 4 vCPUs (AMD EPYC).", "Together these used 48 vCPU-minutes."]}}